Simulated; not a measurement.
{"formula": "Ca2MgPd3Ga4", "space_group": "P-4m2", "property": "orbital make-up of the electronic states", "method": {"name": "r²SCAN, with Löwdin's projections of the states", "program": "our DFT code", "known_error": "In our tests on 61 crystals, our DFT code and VASP agreed within 0.05 eV on a centre and 1 point on a share nine times in ten, but another choice of orbitals often changes a share by 10 to 60% of itself, and typically moves a centre by 0.1 eV, or by 0.3 for an early metal's d and 0.7 for a metal's p."}, "notes": ["Our DFT code projects the states on free atoms' orbitals, made orthogonal by Löwdin's method, and our own script averages over energy, so counts and shares are approximate.", "A shell's centre is the mean energy of the middle 80% of its filled states, over all its element's atoms, and its marks are the means around their 10% and 90% points. Its count includes its share of the bonds, so a formally empty shell has one too.", "Energies are from the Fermi level, and states are counted down to −12 eV, or −17 for Ga 4s and Ga 4p. A shell may have gaps between its marks, so its centre is a mean and needn't be a level. Weight in a distant band can pull a mark far out, and the centre too.", "Densities of states are of both spins, and are converged to about 5%, except beside narrow peaks and in dips. Those at the Fermi level are averaged over about 0.1 eV, so beside a steep edge they take in its tail.", "The rest of the states lies in shells that aren't named, such as most elements' outer s, or in no orbital, as between the atoms. Most metals' empty p shells aren't projected on, so their neighbours' counts and shares take in part of that weight.", "The empty d shell of Ca is projected on for the shares, and not for the counts.", "The d shell of Ca is wide enough to take in part of the neighbours' states, so its weight at the Fermi level can be too high."], "structure": {"cell": {"a": 4.135, "c": 11.323}, "sites": [["Ca", "2g", 0, 0.5, 0.2607], ["Mg", "1a", 0, 0, 0], ["Pd", "1b", 0.5, 0.5, 0], ["Pd", "2g", 0, 0.5, 0.6307], ["Ga", "1c", 0.5, 0.5, 0.5], ["Ga", "1d", 0, 0, 0.5], ["Ga", "2g", 0, 0.5, 0.8514]], "relaxed_in": "r²SCAN", "starting_structure": "a calculated one from the Alexandria database"}, "values": {"filled_shells": {"Pd 4d": {"electrons_per_atom": 9.4, "centre_eV": -3.43, "lower_mark_eV": -4.7, "upper_mark_eV": -2.2}, "Ga 4s": {"electrons_per_atom": 1.4, "centre_eV": -6.42, "lower_mark_eV": -8.6, "upper_mark_eV": -1.6}, "Ga 4p": {"electrons_per_atom": 2.5, "centre_eV": -2.58, "lower_mark_eV": -5.9, "upper_mark_eV": -0.3}}, "states_at_the_fermi_level_per_eV_per_atom": 0.52, "mean_states_per_eV_per_atom_in_ranges_from_the_fermi_level": {"−1.5 to 0 eV": 0.43, "−0.3 to 0 eV": 0.52, "0 to 0.3 eV": 0.49, "0 to 1.5 eV": 0.43}, "shares_at_the_fermi_level_percent": {"Ga 4p": 54, "Ca 3d": 17, "Pd 4d": 15, "Ga 4s": 5, "the rest": 9}, "states_at_the_fermi_level_per_eV_per_atom_of_its_element": {"Ca 3d": 0.44, "Pd 4d": 0.25, "Ga 4s": 0.059, "Ga 4p": 0.7}}, "ground_state": {"method": "r²SCAN", "program": "our DFT code", "energy_above_hull_meV_per_atom": 67, "magnetic_order": "none"}, "notes_on_the_results": {"notes": ["Within 1.5 eV of the Fermi level the density of states, per eV and atom and averaged over about 0.1 eV, is highest (0.52) at −0.15 eV. Within 1.5 eV of the Fermi level it is lowest (0.32) at the upper end of that range."]}, "run_times": {"this_property": ["Our DFT code, r²SCAN single point with density of states, 2 runs (10 atoms, 324 k-points, 1,536-point k-mesh for the density of states): 32 to 35 s each on 16 vCPUs (AMD EPYC).", "Of these, the runs added for the analysis of the shells (methods run: r²SCAN) used 8.5 vCPU-minutes.", "Of these, the runs added for the analysis of the Fermi level (methods run: r²SCAN) used 9.3 vCPU-minutes.", "A calculation may also rest on runs that weren't added for it."]}}